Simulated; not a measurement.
{"step": "BN* → B* + N*", "face": "NiSi(111)", "about": "Part of a survey of atoms and small clusters of C, B, Si and P, some with N or O, which a precursor or co-reactant might leave in the thermal atomic layer deposition of NiSi on itself. The slab was cut from the crystal at rev-vdW-DF2's lattice (a = 5.156, b = 3.364, c = 5.600 Å), and is 8.2 Å thick, with its lowest 57% of atoms held and Ni and Si outermost. In rev-vdW-DF2 it had the lowest surface energy, by only 1 to 3%, of 39 endings of 9 low-index faces that aren't polar, each in its smallest cell, at chemical potentials midway between those of the film's equilibria with its two neighbouring solids. In rev-vdW-DF2's tests of this slab with Cl, CO and an adatom, a finer k-mesh than the energies' moved an energy of adsorption by up to 0.01 eV (0.8%), a wider cell (where the site was the same) by 0.009 eV (0.7%), and more held layers by 0.03 eV (2.3%), where the percentages are of those energies' mean size.", "method": "Plane-wave PAW DFT in our DFT code. rev-vdW-DF2 made the structures and vibrations, from starts that learned potentials proposed, and r²SCAN+rVV10, optB88-vdW and RPBE are single points on those structures. optB88-vdW is close kin to rev-vdW-DF2, so their agreement shows little, and RPBE has no dispersion, so it binds large fragments too weakly. A star marks what is adsorbed. Each fragment is alone in its cell on a clean face, where a film that grows is crowded and rough. Energies are electronic, with no zero-point energy unless they say so. The slab is Ni42Si48, with its lowest 51 atoms held, in a cell of 1.16 nm² by 22.5 Å, with a dipole correction. Its k-mesh is 2×2 shifted for structures and 3×3 shifted for energies, which are extrapolated from a Gaussian smearing of 0.2 eV. Each energy had a search for lower electronic states. rev-vdW-DF2's also tested for a magnet, and the other methods have spin only where it found one. Wavenumbers are with the slab held still, so by the reduced mass the stretch of a bond to one of its atoms is too low, by up to about half where that atom is much the lighter. Reactants and products are each at their lowest found, and apart, from runs that aren't among those timed here. Atoms count as bonded within 1.22 times the sum of their covalent radii plus 0.1 Å, and hollows of different stacking aren't told apart.", "search": "The learned potential PET-MAD began 18 scans and 40 guesses with the bonds half made, and refined the lowest, which it also tried at 24 other places. Another learned potential climbed from 32 copies of the lowest tops. A second search began from a low pose of BN* that DFT had relaxed, and DFT also tried pulling that apart. DFT tried 3 of the lowest paths, and a lower one may exist. Moves between sites and conformers are taken to be faster than the step. One calculator jumped between all these structures, which is the likely cause of any warning on its trajectory's energy.", "known_errors": ["Against 15 barriers of small molecules on Ru, Rh, Ir and NiAl, derived from measurements (three are those of functionals that match molecular beams, one of them RPBE), the mean absolute error was 0.41 eV (46% of the mean size) in rev-vdW-DF2, 0.50 (55%) in r²SCAN+rVV10, 0.35 (39%) in optB88-vdW and 0.16 (18%) in RPBE. On average rev-vdW-DF2 put the 7 from the gas 0.56 eV (77%) too low, the 5 splittings on the surface 0.29 eV (31%) too low and the 3 recombinations 0.28 eV (22%) too high. In rev-vdW-DF2, 29 differences between them of over 0.2 eV (0.87 on average) were 58% off, and 86% had the right sign. So rev-vdW-DF2 missed our pass mark (0.2 eV and 25%, with differences under 50% off and 85% right in sign). RPBE met it. Trends between faces are barely tested. No measured case had a halogen, a precursor or a large ligand, or was on Mo or a silicide.", "No measured case had B, Si, P, a bare cluster or a C–C scission, and the error in an energy of formation grows with each atom.", "A random 162 steps were searched again on PET-MAD alone, about three times as hard and from another seed. In rev-vdW-DF2 its top was over 0.1 eV lower (about 14% of a typical barrier) in 24, and that much higher in 11. Only 10 of the lower ones were converged saddles that lead to the products, and those were at most 0.5 eV lower.", "As a test of the program alone, VASP made r²SCAN+rVV10 single points on the same structures for 1099 steps of smaller fragments without spin. Its barriers differed from our DFT code's by a mean 0.004 eV (0.6% of their mean size), and by at most 0.03."], "outcome": "The top is a saddle that was converged on DFT's forces, with a negative curvature along its mode. DFT relaxations from its two sides gave the structures before and after it. Those could stop at 0.05 eV/Å, so either may be a shelf and no true minimum.", "top_above_the_reactants_eV": {"rev-vdW-DF2": 1.57, "r²SCAN+rVV10": 1.65, "optB88-vdW": 1.63, "RPBE": 1.52, "range": "0.13 eV, 8% of their mean size (0.08 eV without RPBE)"}, "reaction_energy_eV": {"rev-vdW-DF2": 0.4, "r²SCAN+rVV10": 0.39, "optB88-vdW": 0.43, "RPBE": 0.28, "range": "0.15 eV, 40% of their mean size (0.04 eV without RPBE)", "signs": "agree"}, "rates": {"about": "By transition-state theory, at kT/h over the highest in free energy of the top and the two sides, with no tunnelling, diffusion or count of equivalent paths. Where two fragments meet, a constant is per site, and is to be multiplied by both coverages. The adsorbate's atoms vibrate harmonically on a rigid slab, with imaginary modes and those under 50 cm⁻¹ raised to that, which understates the entropy of what is loosely bound.", "°C": [200, 300, 400], "forward": {"rev-vdW-DF2_zero_point_change_to_the_top_eV": -0.07, "rev-vdW-DF2_prefactor_over_the_top_at_300_°C_per_s": "1.3e+13", "log10_rate_constant_per_s": {"rev-vdW-DF2": [-3.0, -0.1, 1.9], "r²SCAN+rVV10": [-3.8, -0.8, 1.3], "optB88-vdW": [-3.6, -0.6, 1.5], "RPBE": [-2.4, 0.4, 2.3], "range": [1.4, 1.2, 1.0], "range_without_RPBE": [0.8, 0.7, 0.6]}}, "backward": {"rev-vdW-DF2_zero_point_change_to_the_top_eV": -0.03, "rev-vdW-DF2_prefactor_over_the_top_at_300_°C_per_s": "9.7e+12", "log10_rate_constant_per_s": {"rev-vdW-DF2": [0.8, 3.0, 4.5], "r²SCAN+rVV10": [-0.2, 2.2, 3.8], "optB88-vdW": [0.5, 2.8, 4.3], "RPBE": [0.1, 2.4, 4.0], "range": [1.0, 0.8, 0.7], "range_without_RPBE": [1.0, 0.8, 0.7]}}}, "in_rev-vdW-DF2": {"apart": {"BN*": "B to 1 Ni and 2 Si; N to 2 Si", "B*": "B to 3 Ni and 3 Si", "N*": "N to 3 Si"}, "along_the_path": {"before": {"eV_against_the_top_on_the_structures_mesh": -1.17, "parting_B1–N2_Å": 1.46, "bonded": "B to 1 Ni and 2 Si; N to 1 Ni and 2 Si"}, "top": {"eV_against_the_top_on_the_structures_mesh": 0.0, "parting_B1–N2_Å": 2.25, "bonded": "B to 3 Ni and 3 Si; N to 1 Ni and 2 Si"}, "after": {"eV_against_the_top_on_the_structures_mesh": -1.37, "parting_B1–N2_Å": 3.27, "bonded": "B to 3 Ni and 3 Si; N to 3 Si"}}, "at_the_top": {"bonds_to_the_slab_Å": {"B1–Si(s)": [2.04, 2.05, 2.34], "B1–Ni(s)": [2.07, 2.32, 2.39], "N2–Si(s)": [1.74, 1.74], "N2–Ni(s)": [2.15]}, "bader_charge_e": -2.59, "bader_charges_e": {"B1": -0.77, "N2": -1.82}, "work_function_eV": {"clean": 4.92, "with_it": 4.98}, "d_band_centre_of_the_bonded_atoms_when_clean_eV": -2.14, "largest_move_of_a_slab_atom_Å": 0.38, "wavenumbers_cm-1": "82i 276 372 433 555 746", "structure_Å": "B1 0.00 0.00 -0.12; N2 0.65 2.12 0.31; Ni(s) 0.72 -1.53 -1.70; Ni(s) 1.18 1.03 -1.47; Si(s) -0.83 2.14 -0.59; Si(s) -1.17 -1.67 -0.13; Ni(s) -2.36 0.35 -0.24; Si(s) 1.95 -0.54 0.21; Si(s) 2.20 2.73 -0.18"}}, "notes_on_the_results": {"doubts": ["The minimum just after the top lies 0.24 eV below the products apart, so the way back from there is that much higher."]}, "run_times": ["a search for a fragment's poses with the learned potential PET-MAD (92 atoms): 268 s on 16 vCPUs (Intel Xeon).", "a search for a step's saddles with the learned potential PET-MAD, 2 runs (92 atoms): 870 to 1,240 s each on 16 vCPUs (AMD EPYC, Intel Xeon).", "rev-vdW-DF2 search for a saddle and its ends in our DFT code, with the learned potential PET-MAD choosing the steps, 4 runs (92 atoms): 349 to 5,102 s each on 16 vCPUs (AMD EPYC, Intel Xeon).", "rev-vdW-DF2 relaxation of a slab in our DFT code (90 atoms): 40 s on 16 vCPUs (AMD EPYC).", "rev-vdW-DF2 single point on a slab in our DFT code, with a search for lower electronic states, 3 runs (90 to 92 atoms): 17 to 423 s each on 16 vCPUs (AMD EPYC, Intel Xeon).", "r²SCAN+rVV10 single point on a slab in our DFT code, with a search for lower electronic states, 2 runs (90 to 92 atoms): 106 to 131 s each on 16 vCPUs (AMD EPYC).", "optB88-vdW single point on a slab in our DFT code, with a search for lower electronic states, 2 runs (90 to 92 atoms): 37 to 130 s each on 16 vCPUs (AMD EPYC, Intel Xeon).", "RPBE single point on a slab in our DFT code, with a search for lower electronic states, 2 runs (90 to 92 atoms): 27 to 44 s each on 16 vCPUs (AMD EPYC).", "searches for saddles and their ends with a learned potential, and not DFT (92 atoms): 16 s on one shared H100.", "rev-vdW-DF2 force constants of an adsorbate by finite differences in our DFT code (92 atoms): 243 s on 16 vCPUs (AMD EPYC)."]}